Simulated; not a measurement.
{"formula": "SrCoF6", "space_group": "R-3", "property": "Bader charges", "method": {"name": "r²SCAN+U (U = 2.3 eV on Co), with Bader's analysis of the density", "program": "our DFT code", "known_error": "In our tests on over 100 crystals, our DFT code's and VASP's mean charges of an element differed by 0.01 e in the median, and by about 0.3 e at most, in perchlorates, where our DFT code's match a calculation with all the electrons."}, "notes": ["A Bader charge is not an oxidation state: in a salt it's usually smaller, and in an alloy it also counts how the atoms share the space.", "Our own script averages the atoms' charges, and gives any maximum of the density on a bond between two like atoms of a non-metal or metalloid to those atoms.", "The remaining notes are on the crystal's structure and ground state.", "In our tests on five chlorides and bromides, the gap in r²SCAN with a U was up to 1.5 eV too narrow. We have tested no fluoride, whose gap may be several eV too narrow.", "r²SCAN+U can choose the wrong magnetic order, or give one to a crystal that really has none."], "caution": "The crystal's structure or ground state is in some doubt; see the notes after the results.", "structure": {"cell": {"a": 5.166, "c": 14.229}, "sites": [["Sr", "3a", 0, 0, 0], ["Co", "3b", 0, 0, 0.5], ["F", "18f", -0.0524, 0.2522, 0.5722]], "relaxed_in": "r²SCAN+U (U = 2.3 eV on Co)", "starting_structure": "a guess, made by putting other elements into a structure that a learned potential had relaxed, and scaling its cell"}, "values": {"mean_charges_e": {"Sr": 1.78, "Co": 2.01, "F": -0.63}, "mean_basin_volumes_Å3": {"Sr": 17.7, "Co": 6.1, "F": 14.3}}, "ground_state": {"method": "r²SCAN+U", "program": "our DFT code", "energy_above_hull_meV_per_atom": 38, "magnetic_order": "ferromagnetic", "kind_of_order_is_decided_in_this_method": false}, "notes_on_the_results": {"notes": ["The remaining notes are on the crystal's structure and ground state.", "The crystal's relaxation moved far from the starting structure.", "The crystal lies 38 meV per atom above another structure of this formula, one built by analogy with a form of SrNiF₆, in space group R-3m.", "The magnetic order is undecided, since the lowest states are too close to rank with confidence.", "The gap depends on the order: in r²SCAN+U and on the same k-points, another state, with opposed spins and no net moment, has a gap that is 0.15 eV wider."]}, "run_times": {"this_property": ["Our DFT code, r²SCAN+U single point with Bader charges (8 atoms, 8×8×8 k-mesh, spin-polarised): 27 s on 16 vCPUs (Intel Xeon)."]}}